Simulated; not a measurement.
{"formula": "V13Mo3", "space_group": "Amm2", "property": "relaxed structure and formation energy", "method": {"name": "r²SCAN", "program": "dft", "known_error": "On alloys and other crystals with few anions or none in our tests, it missed measured formation enthalpies by 0.05 eV per atom and volumes by 1.5% on average. Its competing phases and elements may have used any of our builds. Put on one zero, their energies agreed within 0.13 meV per atom in nine of ten, but about one magnetic run in fifty ended in another state."}, "notes": ["A learned potential took the relaxation's first steps, and DFT finished it. No distortion of lower symmetry was looked for, except any that an order of spins or orbitals brings, so the crystal may be unstable against one.", "The hull is built from a list of measured and predicted phases of these elements, in the same method. Most of those were relaxed by a learned potential and then loosely by DFT, which in a few left the potential's cell as it was.", "In our tests the cohesive energies of 22 transition metals missed by 0.4 eV per atom on average, and a compound carries its elements' errors in proportion.", "The states at the Fermi level are averaged over about 0.1 eV.", "A label such as V1 counts that element's sites, in the structure's order.", "The formation energy is relative to bcc V and bcc Mo."], "structure": {"cell": {"a": 6.033, "b": 8.268, "c": 8.766}, "sites": [["V", "2a", 0, 0, 0], ["V", "2a", 0, 0, 0.4896], ["V", "2b", 0.5, 0, 0.4907], ["V", "4c", 0.2487, 0, 0.2489], ["V", "4d", 0, 0.2518, 0.2455], ["V", "4e", 0.5, 0.2479, 0.7463], ["V", "8f", 0.2493, 0.2486, 0.9955], ["Mo", "2b", 0.5, 0, 0.0012], ["Mo", "4c", 0.2492, 0, 0.7428]], "relaxed_in": "r²SCAN", "before_relaxation": {"source": "a calculated one from the Alexandria database", "space_group": "Amm2", "cell": {"a": 6.064, "b": 8.459, "c": 8.67}, "sites": [["V", "2a", 0, 0, 0], ["V", "2a", 0, 0, 0.4926], ["V", "2b", 0.5, 0, 0.494], ["V", "4c", 0.2488, 0, 0.2495], ["V", "4d", 0, 0.25, 0.2467], ["V", "4e", 0.5, 0.2499, 0.748], ["V", "8f", 0.2491, 0.2495, 0.9971], ["Mo", "2b", 0.5, 0, 0.002], ["Mo", "4c", 0.2488, 0, 0.7447]]}}, "values": {"formation_energy_eV_per_atom": -0.05, "energy_above_hull_meV_per_atom": 19, "cohesive_energy_eV_per_atom": 4.9, "band_gap_eV": 0.0, "states_at_fermi_level_per_eV_per_atom": 1.35, "unenhanced_sommerfeld_coefficient_mJ_per_K2_per_mol_of_atoms": 3.18, "density_g_per_cm3": 7.22, "volume_Å3_per_atom": 13.66, "magnetic_order": "none", "dimensions_of_bonding": 3, "is_polar": true, "nearest_neighbours_Å": {"V–Mo": 2.54, "V–V": 2.55}, "neighbours": {"V1": "10 V (6 at 2.55 to 2.65 and 4 at 2.99 to 3.03 Å) and 4 Mo (2 at 2.71 and 2 at 3.02 Å)", "V2 and V3": "12 V (6 at 2.57 to 2.61 and 6 at 2.99 to 3.04 Å) and 2 Mo at 2.68 Å", "V4": "13 V (7 at 2.57 to 2.65 and 6 at 3.00 to 3.03 Å) and 1 Mo at 2.65 Å", "V5": "2 Mo at 2.54 Å and 12 V (6 at 2.57 to 2.66 and 6 at 2.99 to 3.04 Å)", "V6": "4 Mo (2 at 2.55, 1 at 2.99 and 1 at 3.03 Å) and 10 V at 2.58 to 3.04 Å", "V7": "11 V (7 at 2.55 to 2.67 and 4 at 3.00 to 3.03 Å) and 3 Mo (1 at 2.55, 1 at 3.00 and 1 at 3.02 Å)", "Mo1": "12 V (6 at 2.55 to 2.65 and 6 at 2.99 to 3.03 Å) and 2 Mo at 2.72 Å", "Mo2": "11 V at 2.54 to 3.02 Å and 3 Mo (1 at 2.72, 1 at 3.01 and 1 at 3.03 Å)"}, "lowest_mixture_of_other_formulas": [{"formula": "V14Mo", "space_group": "P-1", "share_of_atoms": 0.637, "formation_energy_eV_per_atom": -0.04, "structure_is_from": "our own calculations"}, {"formula": "V3Mo2", "space_group": "R-3m", "share_of_atoms": 0.362, "formation_energy_eV_per_atom": -0.121, "structure_is_by_analogy": true}], "energy_above_that_mixture_meV_per_atom": 19}, "notes_on_the_results": {"notes": ["Another structure of this formula, one built by analogy with a form of V₁₃Ga₃, in space group Amm2 too but with its atoms arranged differently, lies 10 meV per atom below the crystal. That structure has a formation energy of −0.060 eV per atom and 13.7 Å³ per atom, and is listed with 16 atoms in its primitive cell. On its own mesh of k-points, that structure's gap is zero in r²SCAN.", "The relaxed crystal is itself among the listed phases, one from Alexandria.", "No lower state came from starting with parallel or opposed spins. The first, coarse run had moments, which died in the relaxation."]}, "run_times": {"relaxation_and_ground_state": ["The learned potential PET-OMat, first guess at the structure, which DFT may not use (16 atoms): 11 s on 4 vCPUs (AMD EPYC).", "r²SCAN single point, 2 runs (16 atoms): 26 s (144 k-points, light settings) and 46 s (48 k-points, spin-polarised) on 4 vCPUs (Intel Xeon).", "r²SCAN single point, 20 runs (16 atoms): from 12 s to 64 s (both of those: 144 k-points, spin-polarised, light settings) on 16 vCPUs, summing to 9.2 min.", "r²SCAN relaxation, 3 runs (16 atoms): from 20 s (384 k-points, 5 steps) to 2.4 min (180 k-points, spin-polarised, 7 steps) on 16 vCPUs, summing to 3.4 min.", "r²SCAN single point with band energies (16 atoms, 200 k-points, bands at 180 k-points): 47 s on 16 vCPUs (Intel Xeon).", "Together these used 3.7 vCPU-hours."]}}